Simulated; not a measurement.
{"formula": "LuCoSi", "space_group": "Pnma", "property": "magnetic ordering temperature, exchange couplings and magnons", "method": {"name": "r²SCAN linear response, with a classical Monte Carlo", "program": "The DFT code and UppASD 6.0.2"}, "notes": ["The spins are turned slightly, with all the electrons free to relax, and the energy is mapped on E = −Σ J e·e over pairs of unit vectors, so a positive J favours parallel spins.", "The Curie–Weiss temperature is much rougher than an ordering temperature, and can have the wrong sign where couplings compete.", "A coupling's neighbours are the number of such pairs that an atom of its first site has, on average.", "The remaining notes are on the crystal's structure and ground state.", "r²SCAN can give a metal moments that are too large, or that the real one lacks, and can choose the wrong order."], "caution": "Some of these results are doubtful; see the notes after them.", "values": {"neel_temperature_K": 131, "mean_field_temperature_K": 209, "curie_weiss_temperature_K": -174, "model_keeps_the_order": true, "magnon_bandwidth_meV": 357, "fastest_magnon_speed_km_per_s": 72, "mean_spins_with_what_they_induce_μB": {"Co": 0.62}, "chief_couplings": [{"pair": "Co–Co", "distance_Å": 3.05, "neighbours": 2, "spins": "parallel", "J_meV": 13.5}, {"pair": "Co–Co", "distance_Å": 4.1, "neighbours": 2, "spins": "parallel", "J_meV": -11.9}, {"pair": "Co–Co", "distance_Å": 4.19, "neighbours": 2, "spins": "opposed", "J_meV": -4.4}, {"pair": "Co–Co", "distance_Å": 4.21, "neighbours": 4, "spins": "opposed", "J_meV": -8.5}, {"pair": "Co–Co", "distance_Å": 5.86, "neighbours": 4, "spins": "opposed", "J_meV": -1.4}, {"pair": "Co–Co", "distance_Å": 6.55, "neighbours": 2, "spins": "parallel", "J_meV": 1.2}, {"pair": "Co–Co", "distance_Å": 6.73, "neighbours": 4, "spins": "opposed", "J_meV": -0.7}]}, "structure": {"cell": {"a": 6.66, "b": 4.096, "c": 6.905}, "sites": [["Lu", "4c", 0.0131, 0.25, 0.1946], ["Co", "4c", 0.3445, 0.25, 0.9337], ["Si", "4c", 0.1992, 0.25, 0.603]], "relaxed_in": "r²SCAN", "starting_structure": "a calculated one from the Materials Project"}, "ground_state": {"method": "r²SCAN", "program": "dft", "energy_above_hull_meV_per_atom": 0, "magnetic_order": "antiferromagnetic"}, "notes_on_the_results": {"notes": ["The state that began with all its spins parallel has moments of quite other sizes, and lies 19 meV per spin above this order in r²SCAN, which is far less than in the model. So its spins don't follow the model, and none of these values can be relied on.", "In this calculation it is a metal.", "All of one atom's couplings add up to: Co +54.0 meV. In such a sum each counts as positive where it favours this order. The model fades them out between 12 and 24 Å, and each sum is of the faded ones, though the chief couplings are given whole. In the model, parallel spins lie 50 meV per spin above this order, with the structure held.", "This order isn't quite stable in the model, but cooling it in UppASD finds nothing that is lower by a thousandth of its energy.", "In one direction its order has next to no stiffness, since its layers or chains are hardly coupled or since couplings cancel, and a lone layer or chain of such spins never quite orders. So the Monte Carlo's figure is only an estimate: the temperature at which the order spreads across the finite sample that was simulated, or across one of its layers. Whether and where the real crystal orders would depend on its anisotropy and on quantum fluctuations, which are left out. Couplings that oppose this order cancel 42% of those that favour it. The Monte Carlo's figure is sensitive to errors in that share.", "The magnons are from linear spin-wave theory without anisotropy. The long waves' speed in the slowest direction couldn't be settled. The higher magnons would be broadened by the electrons' spin flips. The model holds these small moments at a fixed size, so its magnons may be far off.", "The response is on a k-mesh of 512 points, with a smearing of 0.1 eV.", "Moments this small change their size as they turn, which the model leaves out, so the temperatures may be wrong by a factor of two or more.", "A metal's distant couplings converge slowly. In our test on 142 metals of up to 16 atoms, by the force theorem, a k-mesh 1.5 times as fine, with the couplings faded out by 36 Å, changed the mean-field temperature by a median 1%. It changed those stiffnesses and magnon speeds that we would give as values by a median 3%, and one in ten by over 14%, and it reversed the order's stability against small turns in 9 of the metals."]}, "run_times": {"this_property": ["r²SCAN single point (12 atoms, 90 k-points, spin-polarised, light settings): 23 s on 4 vCPUs (AMD EPYC).", "r²SCAN single point with exchange couplings (12 atoms, 512 k-points, spin-polarised): 18 min on 16 vCPUs (Intel Xeon).", "UppASD, classical Heisenberg Monte Carlo temperature scan with the model's ground state and spin waves (4 spins and 2,452 couplings per cell, supercells of some thousands of spins): 8.4 min on 4 vCPUs (AMD EPYC).", "Together these used 5.4 vCPU-hours."]}}